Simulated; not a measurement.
{"formula": "Zn3In2S6", "space_group": "P3m1", "property": "an insulator's quasiparticle gap, as photoemission measures it", "method": {"name": "a repeat of G₀W₀, starting from the crystal as relaxed in r²SCAN+rVV10", "program": "VASP 6.6.1", "settings": {"start": "r²SCAN"}, "as_run": ["G₀W₀ was repeated only on a coarser k-mesh and with the smaller bases, with no estimate of the repeat's own error. The corrections for finer meshes and for the largest basis are our DFT code's in both results, and are unchecked."], "by_quantity": ["band gap, least direct gap: G₀W₀ from r²SCAN"], "the_first_calculation_in_general": "One step of many-body perturbation theory corrects a starting functional's band edges for screened exchange and correlation. Excitons, phonons and spin–orbit coupling, which usually lower absorption edges, are left out. Started from r²SCAN it averaged 0.1 eV above 24 simple solids' measured gaps, and started from HSE06 0.3, scattering by 0.2. From r²SCAN, shallow filled d levels left gaps too narrow, by 1.4 eV in CuCl and 0.5 in ZnO, probably partly because our basis is incomplete. Our DFT code calculates the quasiparticle levels. Our own scripts extrapolate them in plane waves and k-points, interpolate the corrections onto the crystal's denser bands, and for heavy atoms may estimate spin–orbit coupling from its effect in r²SCAN."}, "notes": ["VASP repeated G₀W₀ from r²SCAN on the ground state's structure, with its own PAW files, on 4 k-points. VASP also repeated the runs that extrapolate the basis, up to a cutoff of 165 eV in the screening, on a coarse mesh. The corrections for finer meshes and higher cutoffs are our DFT code's."], "caution": "Some of these results are doubtful; see the notes after them.", "values": {"band_gap_by_G₀W₀_from_r²SCAN_in_eV": 1.22, "least_direct_gap_by_G₀W₀_from_r²SCAN_in_eV": 1.22, "excess_of_the_least_direct_gap_over_the_band_gap_by_G₀W₀_from_r²SCAN_in_eV": 0}, "structure": {"cell": {"a": 3.859, "c": 18.157}, "sites": [["Zn", "1a", 0, 0, 0], ["Zn", "1a", 0, 0, 0.4221], ["Zn", "1b", "1/3", "2/3", 0.5892], ["In", "1b", "1/3", "2/3", 0.1845], ["In", "1c", "2/3", "1/3", 0.7957], ["S", "1a", 0, 0, 0.2401], ["S", "1a", 0, 0, 0.556], ["S", "1a", 0, 0, 0.8764], ["S", "1b", "1/3", "2/3", 0.0461], ["S", "1b", "1/3", "2/3", 0.3847], ["S", "1b", "1/3", "2/3", 0.7232]], "relaxed_in": "r²SCAN+rVV10", "starting_structure": "a calculated one from the Materials Project"}, "notes_on_the_results": {"notes": ["Band gap by G₀W₀: 1.22 eV with VASP's runs in place of those of our DFT code, against 1.04 from our DFT code alone.", "G₀W₀ was repeated only on a coarser k-mesh and with the smaller bases, with no estimate of the repeat's own error. The corrections for finer meshes and for the largest basis are our DFT code's in both results, and are unchecked."]}, "run_times": {"this_calculation": ["VASP, G₀W₀@r²SCAN quasiparticle energies with their ground state, 3 runs (11 atoms, 4 k-points): from 3.0 min (608 bands, 100 eV screening cutoff) to 11 min (1,200 bands, 165 eV screening cutoff) on 16 vCPUs (AMD EPYC), summing to 17 min."]}}